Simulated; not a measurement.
{"formula": "BaAgAsS3", "space_group": "C2/m", "property": "surface energy and band edges", "of": {"face": "(1 1 0)", "termination": "BaAgS, with S at 0.21 Å beneath it as cut"}, "method": {"name": "r²SCAN+rVV10 on a slab, with HSE06 for the band edges that are marked so", "program": "dft", "known_error": "In our tests on ten faces, ionisation energies were on average 0.4 eV off in HSE06 and 0.8 in r²SCAN, and up to 1.1 and 1.7 too low (MgO), and seven faces' affinities 0.3 and 0.4 eV off on average, and up to 0.9 and 1.2; the surface energy is untested."}, "notes": ["The cut breaks 7.8 Ba–S (3.25 to 3.48 Å) and 3.9 Ag–S (2.77 Å) bonds per nm², besides 1.9 Ag–Ag (2.91 Å) contacts, for the two new faces together.", "The slab is bare and stoichiometric. A learned potential (PET-OMat) chose its cut and starting positions, from which r²SCAN+rVV10 relaxed it, with its middle held. A reconstruction may have been missed.", "The remaining notes are on the crystal's structure and ground state.", "r²SCAN+rVV10 puts Cu's and Ag's filled d levels too high, so such a compound's gap is typically 0.6 to 1.1 eV too narrow, and can close."], "caution": "Some of these results are doubtful; see the notes after them.", "structure": {"cell": {"a": 10.312, "b": 7.366, "c": 8.525, "beta": 112.69}, "sites": [["Ag", "4g", 0, 0.1975, 0], ["Ba", "4i", 0.2067, 0, 0.6695], ["As", "4i", 0.404, 0, 0.3109], ["S", "4i", 0.242, 0, 0.0547], ["S", "8j", 0.0412, 0.2549, 0.303]], "relaxed_in": "r²SCAN+rVV10", "starting_structure": "a calculated one from the Alexandria database", "slab": {"atoms": 36, "thickness_A": 17.5, "surface_cell": {"a": 6.34, "b": 8.52, "gamma": 71.7}}}, "values": {"surface_energy_J_per_m2": 0.32, "ionisation_energy_eV": 5.08, "electron_affinity_eV": 3.71, "ionisation_energy_hse06_eV": 5.4, "electron_affinity_hse06_eV": 3.42, "gap_at_face_eV": 1.37, "tensile_surface_stress_averaged_over_directions_N_per_m": 0.2, "outer_atoms_move_out_from_slab_middle_A": {"S": -0.01, "Ba": -0.33, "Ag": -0.32}}, "ground_state": {"method": "r²SCAN+rVV10", "program": "dft", "energy_above_hull_meV_per_atom": 61, "magnetic_order": "none"}, "notes_on_the_results": {"notes": ["Relaxed in a learned potential, the crystal itself gains a little by distorting, which may have lowered this surface energy by up to 0.02 J/m²."]}, "run_times": {"this_property": ["The learned potential PET-OMat, first guess at the structure, which DFT may not use (12 atoms): 15 s on 4 vCPUs (AMD EPYC).", "The learned potential PET-OMat, screening and relaxations of candidate slabs, 3 runs (at most 128 atoms): from 53 s (1 face) to 6.6 min (13 faces) on 16 vCPUs (AMD EPYC), summing to 9.3 min.", "r²SCAN+rVV10 relaxation in a fixed cell, 8 runs (cell with vacuum): from 10 s (24 atoms, 9 k-points, 6 steps) to 60 s (36 atoms, 6 k-points, 7 steps) on 16 vCPUs, summing to 3.7 min.", "r²SCAN+rVV10 single point, 8 runs (cell with vacuum): from 14 s (24 atoms, 16 k-points) to 32 s (36 atoms, 12 k-points) on 16 vCPUs (Intel Xeon), summing to 3.2 min.", "r²SCAN+rVV10 single point, 7 runs: from 19 s (12 atoms, 4×4×4 k-mesh) to 35 s (24 atoms, 4 k-points, cell with vacuum) on 4 vCPUs (Intel Xeon), summing to 3.2 min.", "r²SCAN+rVV10 single point with band energies, 4 runs (36 atoms, cell with vacuum): from 34 s (16 k-points, bands at 13 k-points) to 69 s (12 k-points, bands at 20 k-points) on 16 vCPUs (Intel Xeon), summing to 3.6 min.", "r²SCAN+rVV10 single point with band energies, 2 runs (12 atoms, bands at 1 k-point): 15 s (30 k-points) and 26 s (75 k-points) on 4 vCPUs (Intel Xeon).", "HSE06 single point with band energies (12 atoms, 75 k-points, bands at 5 k-points): 45 s on 16 vCPUs (Intel Xeon).", "HSE06 single point, 4 runs (24 atoms, 4 k-points, cell with vacuum): 26 to 63 s each on 16 vCPUs (Intel Xeon), summing to 2.8 min.", "Together these used 6.5 vCPU-hours.", "These runs were for 4 cuts of its faces together."]}}